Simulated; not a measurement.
{"formula": "IrSe2F", "space_group": "R3m", "property": "electric field gradients and quadrupole couplings", "method": {"name": "r²SCAN+rVV10", "program": "dft", "known_error": "These runs use's own PAW data, which differ from the ground state's."}, "notes": ["The gradients are for atoms at rest. Vzz is the tensor's principal value of largest size. A coupling is the size of eQVzz/h, for the isotope's tabulated quadrupole moment Q (Stone, IAEA, INDC(NDS)-0833, 2021). A site's number counts its element's sites in the structure's order.", "Spin–orbit coupling is left out, which can move the gradients at and beside Ir. In our tests it moved some heavy elements' by next to nothing, and Bi's in Bi₂Se₃ by over half.", "The remaining notes are on the crystal's structure and ground state.", "In our tests on compounds of Rh, Ir, Pd, Pt or Au with oxygen or a halogen, the gap in r²SCAN+rVV10 was typically 30 to 50% narrower than HSE06's, which may itself be too wide.", "With spin–orbit coupling a gap in r²SCAN+rVV10 is usually too narrow, so it needn't be nearer the real one than the gap without."], "structure": {"cell": {"a": 3.783, "c": 19.683}, "sites": [["Ir", "3a", 0, 0, 0], ["Se", "3a", 0, 0, 0.2649], ["Se", "3a", 0, 0, 0.7167], ["F", "3a", 0, 0, 0.8079]], "relaxed_in": "r²SCAN+rVV10", "starting_structure": "a calculated one from the Alexandria database"}, "values": {"sites": {"Ir": {"Vzz_1e21_V_per_m2": 18.1, "asymmetry": 0.0, "Vzz_axis": "along c", "isotope": "191Ir", "quadrupole_coupling_size_MHz": 358, "highest_NQR_line_MHz": 179}, "Se1": {"Vzz_1e21_V_per_m2": -9.95, "asymmetry": 0.0}, "Se2": {"Vzz_1e21_V_per_m2": 59.7, "asymmetry": 0.0}, "F": {"Vzz_1e21_V_per_m2": 23.1, "asymmetry": 0.0}}}, "ground_state": {"method": "r²SCAN+rVV10", "program": "dft", "energy_above_hull_meV_per_atom": 142, "magnetic_order": "none"}, "notes_on_the_results": {"notes": ["By Löwdin's projections in the DFT code, Ir's d orbitals hold 7.92 electrons, and dxy + dx²−y² − (dxz + dyz)/2 − dz² is −0.02, with z along the axis of Vzz. These counts move charge from anions to cations, so they compare only between sites with like neighbours, and to about 0.03 electron. A positive imbalance makes Vzz more positive, but uneven p orbitals, which aren't counted, often outweigh it.", "The gradient at Ir is less sure than the known error says."]}, "run_times": {"this_property": ["r²SCAN+rVV10 single point with electric field gradients (4 atoms, 500 k-points): 13 s on 4 vCPUs (Intel Xeon).", "r²SCAN+rVV10 single point (4 atoms, 500 k-points): 11 s on 4 vCPUs (AMD EPYC).", "Together these used 96 vCPU-seconds."]}}